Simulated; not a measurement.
{"formula": "CsAg3Cl4", "space_group": "Cmmm", "property": "refractive index and optical absorption", "method": {"name": "r²SCAN+rVV10 by independent particles, moved to HSE06's gap, without excitons, local fields, phonons or spin–orbit coupling", "program": "dft", "known_error": "In our tests on 54 crystals with direct gaps over 1.2 eV, it missed the refractive index measured below the gap by 3% on average, while Abbe numbers were about a quarter too high, and absorption near the edge was often only half the measured."}, "notes": ["The onsets share the error of HSE06's gap. In our tests on 80 compounds of Cu or Ag, HSE06 missed the measured gap by 0.35 eV on average, and was usually too narrow.", "The remaining notes are on the crystal's structure and ground state.", "r²SCAN+rVV10 puts Cu's and Ag's filled d levels too high, so such a compound's gap is typically 1 to 2 eV too narrow, and can close."], "structure": {"cell": {"a": 7.552, "b": 14.961, "c": 3.997}, "sites": [["Cs", "2a", 0, 0, 0], ["Ag", "2c", 0.5, 0, 0.5], ["Ag", "4j", 0, 0.2427, 0.5], ["Cl", "8q", 0.2365, 0.3708, 0.5]], "relaxed_in": "r²SCAN+rVV10", "starting_structure": "a calculated one from the Alexandria database"}, "values": {"refractive_index_at_long_wavelengths": 1.86, "electronic_permittivity": 3.46, "refractive_index_at_589_nm": 1.91, "refractive_index_at_589_nm_by_polarisation": {"along a": 2.0, "along b": 1.97, "along c": 1.75}, "birefringence_at_long_wavelengths": 0.208, "birefringence_at_589_nm": 0.245, "abbe_number": null, "onset_of_direct_absorption_at_1_per_μm_eV": 3.38, "onset_above_band_gap_eV": 1.11, "onset_of_direct_absorption_at_10_per_μm_eV": 4.81, "direct_absorption_at_589_nm_per_μm": 0, "efficiency_of_an_ideal_solar_cell_0.5_μm_thick_by_direct_absorption_percent": 1.4}, "ground_state": {"method": "r²SCAN+rVV10", "program": "dft", "energy_above_hull_meV_per_atom": 130, "magnetic_order": "none"}, "notes_on_the_results": {"notes": ["Every transition is moved up by 0.99 eV, which makes the least direct gap 2.47 eV, as in HSE06. The band gap in HSE06 is 2.27 eV, and without phonons nothing is absorbed between the two.", "The transition across r²SCAN+rVV10's least direct gap, at Γ, is forbidden or nearly so: its Kane energy 2|p|²/m is under 0.01 eV. The first transition at that point whose mean Kane energy is 1 eV or more lies 2.06 eV higher.", "Direct absorption that is under 1 per μm, but can still matter in a thick piece, begins at the least direct gap of 2.47 eV.", "Some polarisation reaches 1 per μm at 3.29 eV, and at 4.69 eV all of them do, a spread of 1.40 eV. By axis, it is first reached at 3.29 eV along a, 4.18 eV along b and 4.69 eV along c.", "Up to 9 eV, the mean ε₂, smoothed by 0.1 eV, has a peak of 4.3 at 6.9 eV.", "The mean index rises by 0.0411 from 656 to 486 nm, for an Abbe number of 22.2, which doesn't count, since the crystal absorbs at or near those wavelengths.", "Sunlight (AM1.5G) offers 9.5 mA/cm² above the band gap of 2.27 eV, of which a film 500 nm thick on a mirror, with no reflection at its front, absorbs 0.8 by direct transitions. With only the radiative loss of a perfect absorber with that gap, a film's efficiency would be 1.4%."]}, "run_times": {"this_property": ["HSE06 single point with band energies (8 atoms, 64 k-points, bands at 1 k-point): 17 s on 16 vCPUs (Intel Xeon).", "r²SCAN+rVV10 single point with independent-particle optics (8 atoms, 72 k-points, 88 bands, k·p interpolation between the k-points): 51 s on 4 vCPUs (Intel Xeon).", "r²SCAN+rVV10 single point with independent-particle optics (8 atoms, 72 k-points, 1 k-point for the optics, 13 empty bands): 27 s on 4 vCPUs (Intel Xeon).", "Together these used 9.7 vCPU-minutes."]}}